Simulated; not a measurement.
{"formula": "LiBr", "space_group": "Fm-3m", "property": "an insulator's quasiparticle gap, as photoemission measures it", "method": {"name": "a repeat of G₀W₀, starting from the crystal as relaxed in r²SCAN", "program": "VASP 6.6.1", "settings": {"start": "r²SCAN"}, "as_run": ["G₀W₀ was repeated only on a coarser k-mesh and with the smaller bases, with no estimate of the repeat's own error. The corrections for finer meshes and for the largest basis are our DFT code's in both results, and are unchecked."], "by_quantity": ["band gap, least direct gap: G₀W₀ from r²SCAN"], "the_first_calculation_in_general": "One step of many-body perturbation theory corrects a starting functional's band edges for screened exchange and correlation. Excitons, phonons and spin–orbit coupling, which usually lower absorption edges, are left out. Started from r²SCAN it averaged 0.1 eV above 24 simple solids' measured gaps, and started from HSE06 0.3, scattering by 0.2. From r²SCAN, shallow filled d levels left gaps too narrow, by 1.4 eV in CuCl and 0.5 in ZnO, probably partly because our basis is incomplete. Our DFT code calculates the quasiparticle levels. Our own scripts extrapolate them in plane waves and k-points, interpolate the corrections onto the crystal's denser bands, and for heavy atoms may estimate spin–orbit coupling from its effect in r²SCAN."}, "notes": ["VASP repeated G₀W₀ from r²SCAN on the ground state's structure, with its own PAW files, on 64 k-points. VASP also repeated the runs that extrapolate the basis, up to a cutoff of 400 eV in the screening, on a coarse mesh. The corrections for finer meshes and higher cutoffs are our DFT code's."], "caution": "Some of these results are doubtful; see the notes after them.", "structure": {"cell": {"a": 5.481}, "sites": [["Li", "4a", 0, 0, 0], ["Br", "4b", 0.5, 0.5, 0.5]], "relaxed_in": "r²SCAN", "starting_structure": "a measured one from the Crystallography Open Database"}, "values": {"band_gap_by_G₀W₀_from_r²SCAN_in_eV": 7.85, "least_direct_gap_by_G₀W₀_from_r²SCAN_in_eV": 7.85, "excess_of_the_least_direct_gap_over_the_band_gap_by_G₀W₀_from_r²SCAN_in_eV": 0}, "notes_on_the_results": {"notes": ["Band gap by G₀W₀: 7.85 eV with VASP's runs in place of those of our DFT code, against 7.77 from our DFT code alone.", "G₀W₀ was repeated only on a coarser k-mesh and with the smaller bases, with no estimate of the repeat's own error. The corrections for finer meshes and for the largest basis are our DFT code's in both results, and are unchecked."]}, "run_times": {"this_calculation": ["VASP, G₀W₀@r²SCAN quasiparticle energies with their ground state, 4 runs (2 atoms): from 27 s (2×2×2 k-mesh, 112 bands, 100 eV screening cutoff) to 96 s (2×2×2 k-mesh, 768 bands, 400 eV screening cutoff) on 16 vCPUs, summing to 4.3 min."]}}